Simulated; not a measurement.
{"formula": "Mg2BrCl3", "space_group": "R-3m", "property": "point defect", "of": {"defect": "Br vacancy"}, "method": {"name": "HSE06 supercell at one k-point, with the atoms held where r²SCAN+rVV10 left them after a search in PBEsol, and corrected for its size", "program": "VASP 6.6.1, with our DFT code for the band gap and the permittivities, and pydefect 0.10.1 for the correction", "known_error": "Seven anion vacancies' levels were 0.5 eV from measured ones on average."}, "notes": ["Charges from +1 to −1 were calculated, in a supercell of 48 atoms whose images lie 10.4 Å apart. There, at one mean-value k-point, away from Γ, VASP relaxed seven defect structures with PBEsol, and then, with r²SCAN+rVV10, the best at each charge that the defect held. A relaxation stops, often at its first step in the second functional, once it is predicted to gain under 4 meV more in the first or 8 meV in the second, and that gain is counted. One that runs out of steps may have up to 50 meV left. The size correction (after Kumagai and Oba) uses a static permittivity of 3.5 to 6.3 by axis.", "The remaining notes are on the crystal's structure and ground state.", "The gap of a halide in r²SCAN+rVV10 is typically 25 to 35% too narrow, by our tests."], "caution": "Some of these results are doubtful; see the notes after them.", "values": {"host_band_gap_eV": 6.52, "stable_charges": [1, 0, -1], "further_charges_may_be_stable": true, "transition_levels": [{"charges": "+1/0", "above_valence_band_eV": 4.5, "below_conduction_band_eV": 2.02}, {"charges": "0/-1", "above_valence_band_eV": 4.9, "below_conduction_band_eV": 1.62}]}, "structure": {"cell": {"a": 7.346, "c": 18.01}, "sites": [["Mg", "3a", 0, 0, 0], ["Mg", "9e", 0.5, 0, 0], ["Br", "6c", 0, 0, 0.2459], ["Cl", "18h", 0.1657, 0.8343, 0.5921]], "relaxed_in": "r²SCAN+rVV10", "starting_structure": "a calculated one from the Alexandria database"}, "ground_state": {"method": "r²SCAN+rVV10", "program": "our DFT code", "energy_above_hull_meV_per_atom": 5, "magnetic_order": "none"}, "notes_on_the_results": {"notes": ["VASP then ran HSE06 on three of the defect's structures and on the perfect cell, with the atoms held. Those are the states that were stable in r²SCAN or might become so, and the hybrid hasn't tested any other charge. The valence-band top is the perfect cell's highest level, moved by r²SCAN's step from its k-point to the true top, and the gap of 6.5 eV is HSE06's by our DFT code.", "As the Fermi level rises through the gap, the defect's charge goes from +1 to 0, then −1. (+1/0) lies 4.50 eV above the valence-band top and 2.02 eV below the conduction-band bottom. (0/−1) lies 4.90 eV above the valence-band top and 1.62 eV below the conduction-band bottom.", "Counting from the valence-band top, the study from r²SCAN+rVV10's energies, in the same gap, has (+1/0) at 4.38 eV; (0/−1) at 5.00 eV.", "At a charge of +1, its 3 nearest Mg (at first 2.64 Å away) move about 0.3 Å outwards. At a charge of 0, with one unpaired electron and 83% of the atoms' spin on three Mg and three Cl, its 3 nearest Mg (at first 2.64 Å away) move about 0.05 Å inwards. At a charge of −1, its 3 nearest Mg (at first 2.64 Å away) move about 0.35 Å inwards.", "The study in r²SCAN has these doubts, which the hybrid hasn't tested. With the Fermi level at the valence-band top, Cl on Br's site and a distant vacancy of Cl together cost 0.8 eV less, so there this vacancy may turn into such a pair.", "HSE06 often makes so wide a gap too narrow, by a few tenths of an eV or, in the widest, by over 2 eV, so levels may lie further from one edge or both than is given, and one just inside the true gap may be missed."]}, "run_times": {"this_property": ["Our DFT code, r²SCAN single point, 2 runs (12 atoms): 6 s (3×3×3 k-mesh) and 7 s (5×5×5 k-mesh) on 4 vCPUs.", "Our DFT code, r²SCAN single point with band energies, 3 runs (12 atoms): from 6 s (3×3×3 k-mesh, bands at 3 k-points) to 8 s (4×4×4 k-mesh, bands at 4 k-points) on 4 vCPUs, summing to 22 s.", "Our DFT code, HSE06 single point (12 atoms, 25 k-points): 17 s on 16 vCPUs (Intel Xeon).", "Our DFT code, r²SCAN DFPT Γ-point phonons, permittivity and Born charges with their ground state (12 atoms, 3×3×3 k-mesh, further k-points of its own for the field's response): 21 s on 16 vCPUs (Intel Xeon).", "pydefect, finite-size charge corrections, 8 runs: 2 to 3 s each on 4 vCPUs, summing to 19 s.", "Its runs, timed or not, include those on the perfect crystal, and the semilocal search for the defect's structures."]}}